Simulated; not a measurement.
{"series": "on α-cristobalite SiO₂(101) with 4.9 single silanols per nm²: SiH₃(NsBu₂) binds at O–H and loses L as HL", "what_changes": "which ligand L reacts", "about": "These values are gathered from the members' own records, and the series may have further members that aren't given here. A pair of members is compared in the methods that have both. The methods disagree on it if two put it in opposite orders, each by more than any stated margin, and it's otherwise too close to tell if one is within that margin. Signs are counted likewise. A percentage is null where the mean size is within the margin. Agreement between methods doesn't show that they're right.", "quantities": [{"quantity": "the barrier from the lowest earlier minimum on the surface to the saddle, in eV", "methods_and_checks": ["Plane-wave PAW DFT on slabs in VASP 6.6.1, with no zero-point terms. A learned potential proposed the structures, r²SCAN+rVV10 converged them, and any other method is a single point on those. This sort of step missed our check against measurements. Against 4 measured apparent activation energies, of silanes with silica's OH and of water with Al–CH₃, with zero-point terms added, r²SCAN+rVV10 was off by 0.27 eV on average (31% of their mean size), and too low in 2. On the same structures the error was 0.26 eV (30%) in HSE06-D3(BJ), 0.28 eV (33%) in rev-vdW-DF2, 0.48 eV (56%) in RPBE. Of 5 differences over 0.3 eV between those cases, r²SCAN+rVV10 had the right sign in 3, and was off by 0.45 eV (55%) on average. One reference was measured in supercritical CO₂, and one is our slope through two measured rates. No barrier of a metal precursor, or on a nitride, was checked. As a rough test of energies, one molecule's ligand exchanges in r²SCAN+rVV10 released this share of a whole cycle's measured heat, which includes the film's condensation: 72% for Al₂O₃. These checks, and any counts of repeated searches, are from calculations in our DFT code, another code. On our DFT code's structures for 81 cases, VASP's barriers and energies differed from that code's by a mean 0.016 eV in r²SCAN+rVV10 (1.4% of their mean size), by 0.009 eV or less in HSE06-D3(BJ) and RPBE (under 1%), and by 0.031 eV in rev-vdW-DF2 (3%). In the 38 quickest of 64 cases that were repeated whole, r²SCAN+rVV10's values differed by a median 0.013 eV (1%). But three of those searches ended with another path or site, and had values up to fourfold, or 1.5 eV, apart. RPBE has no dispersion term, so can put a state that dispersion binds, as it does a large adsorbed molecule, far too high. The methods' agreement is therefore also counted without it. A value “on a cluster” is a hybrid's on the slab, corrected to the named method on a cluster that is cut from it, and so isn't independent of that hybrid's."], "members": [{"member": "H", "r²SCAN+rVV10": 1.58, "HSE06-D3(BJ)": 1.66, "rev-vdW-DF2": 1.56, "RPBE": 1.61, "ωB97M-V on a cluster": 1.76}, {"member": "NsBu₂", "note": "Its own record lists a doubt.", "r²SCAN+rVV10": 0.35, "HSE06-D3(BJ)": 0.36, "rev-vdW-DF2": 0.29, "RPBE": 0.41, "ωB97M-V on a cluster": 0.33}], "agreement": {"margin": 0.03, "all methods but RPBE and ωB97M-V on a cluster": {"on_each_member's_sign": {"agree": 2, "disagree": 0}, "on_each_pair's_order": {"agree": 1, "disagree": 0}}, "all methods": {"on_each_member's_sign": {"agree": 2, "disagree": 0}, "on_each_pair's_order": {"agree": 1, "disagree": 0}}, "HSE06-D3(BJ) against r²SCAN+rVV10": {"on_each_member's_sign": {"agree": 2, "disagree": 0}, "on_each_pair's_order": {"agree": 1, "disagree": 0}, "mean_difference": 0.045, "mean_absolute_difference_as_percent_of_the_mean_size": 4.7, "mean_absolute_difference_in_changes_between_members_as_percent_of_their_mean_size": 5.7}, "rev-vdW-DF2 against r²SCAN+rVV10": {"on_each_member's_sign": {"agree": 2, "disagree": 0}, "on_each_pair's_order": {"agree": 1, "disagree": 0}, "mean_difference": -0.04, "mean_absolute_difference_as_percent_of_the_mean_size": 4.1, "mean_absolute_difference_in_changes_between_members_as_percent_of_their_mean_size": 3.3}, "RPBE against r²SCAN+rVV10": {"on_each_member's_sign": {"agree": 2, "disagree": 0}, "on_each_pair's_order": {"agree": 1, "disagree": 0}, "mean_difference": 0.045, "mean_absolute_difference_as_percent_of_the_mean_size": 4.7, "mean_absolute_difference_in_changes_between_members_as_percent_of_their_mean_size": 2.4}, "ωB97M-V on a cluster against r²SCAN+rVV10": {"on_each_member's_sign": {"agree": 2, "disagree": 0}, "on_each_pair's_order": {"agree": 1, "disagree": 0}, "mean_difference": 0.08, "mean_absolute_difference_as_percent_of_the_mean_size": 10.4, "mean_absolute_difference_in_changes_between_members_as_percent_of_their_mean_size": 16.3}}}, {"quantity": "the largest rise on the whole way from the reactants to the products, any desorption included, in eV", "methods_and_checks": ["Plane-wave PAW DFT on slabs in VASP 6.6.1, with no zero-point terms. A learned potential proposed the structures, r²SCAN+rVV10 converged them, and any other method is a single point on those. This sort of step missed our check against measurements. Against 4 measured apparent activation energies, of silanes with silica's OH and of water with Al–CH₃, with zero-point terms added, r²SCAN+rVV10 was off by 0.27 eV on average (31% of their mean size), and too low in 2. On the same structures the error was 0.26 eV (30%) in HSE06-D3(BJ), 0.28 eV (33%) in rev-vdW-DF2, 0.48 eV (56%) in RPBE. Of 5 differences over 0.3 eV between those cases, r²SCAN+rVV10 had the right sign in 3, and was off by 0.45 eV (55%) on average. One reference was measured in supercritical CO₂, and one is our slope through two measured rates. No barrier of a metal precursor, or on a nitride, was checked. As a rough test of energies, one molecule's ligand exchanges in r²SCAN+rVV10 released this share of a whole cycle's measured heat, which includes the film's condensation: 72% for Al₂O₃. These checks, and any counts of repeated searches, are from calculations in our DFT code, another code. On our DFT code's structures for 81 cases, VASP's barriers and energies differed from that code's by a mean 0.016 eV in r²SCAN+rVV10 (1.4% of their mean size), by 0.009 eV or less in HSE06-D3(BJ) and RPBE (under 1%), and by 0.031 eV in rev-vdW-DF2 (3%). In the 38 quickest of 64 cases that were repeated whole, r²SCAN+rVV10's values differed by a median 0.013 eV (1%). But three of those searches ended with another path or site, and had values up to fourfold, or 1.5 eV, apart. RPBE has no dispersion term, so can put a state that dispersion binds, as it does a large adsorbed molecule, far too high. The methods' agreement is therefore also counted without it. A value “on a cluster” is a hybrid's on the slab, corrected to the named method on a cluster that is cut from it, and so isn't independent of that hybrid's."], "members": [{"member": "H", "r²SCAN+rVV10": 1.58, "HSE06-D3(BJ)": 1.66, "rev-vdW-DF2": 1.56, "RPBE": 1.84, "ωB97M-V on a cluster": 1.76}, {"member": "NsBu₂", "note": "Its own record lists a doubt.", "r²SCAN+rVV10": 0.35, "HSE06-D3(BJ)": 0.36, "rev-vdW-DF2": 0.29, "RPBE": 0.64, "ωB97M-V on a cluster": 0.33}], "agreement": {"margin": 0.03, "all methods but RPBE and ωB97M-V on a cluster": {"on_each_member's_sign": {"agree": 2, "disagree": 0}, "on_each_pair's_order": {"agree": 1, "disagree": 0}}, "all methods": {"on_each_member's_sign": {"agree": 2, "disagree": 0}, "on_each_pair's_order": {"agree": 1, "disagree": 0}}, "HSE06-D3(BJ) against r²SCAN+rVV10": {"on_each_member's_sign": {"agree": 2, "disagree": 0}, "on_each_pair's_order": {"agree": 1, "disagree": 0}, "mean_difference": 0.045, "mean_absolute_difference_as_percent_of_the_mean_size": 4.7, "mean_absolute_difference_in_changes_between_members_as_percent_of_their_mean_size": 5.7}, "rev-vdW-DF2 against r²SCAN+rVV10": {"on_each_member's_sign": {"agree": 2, "disagree": 0}, "on_each_pair's_order": {"agree": 1, "disagree": 0}, "mean_difference": -0.04, "mean_absolute_difference_as_percent_of_the_mean_size": 4.1, "mean_absolute_difference_in_changes_between_members_as_percent_of_their_mean_size": 3.3}, "RPBE against r²SCAN+rVV10": {"on_each_member's_sign": {"agree": 2, "disagree": 0}, "on_each_pair's_order": {"agree": 1, "disagree": 0}, "mean_difference": 0.275, "mean_absolute_difference_as_percent_of_the_mean_size": 28.5, "mean_absolute_difference_in_changes_between_members_as_percent_of_their_mean_size": 2.4}, "ωB97M-V on a cluster against r²SCAN+rVV10": {"on_each_member's_sign": {"agree": 2, "disagree": 0}, "on_each_pair's_order": {"agree": 1, "disagree": 0}, "mean_difference": 0.08, "mean_absolute_difference_as_percent_of_the_mean_size": 10.4, "mean_absolute_difference_in_changes_between_members_as_percent_of_their_mean_size": 16.3}}}, {"quantity": "the saddle's energy from the gas, in eV", "methods_and_checks": ["Plane-wave PAW DFT on slabs in VASP 6.6.1, with no zero-point terms. A learned potential proposed the structures, r²SCAN+rVV10 converged them, and any other method is a single point on those. This sort of step missed our check against measurements. Against 4 measured apparent activation energies, of silanes with silica's OH and of water with Al–CH₃, with zero-point terms added, r²SCAN+rVV10 was off by 0.27 eV on average (31% of their mean size), and too low in 2. On the same structures the error was 0.26 eV (30%) in HSE06-D3(BJ), 0.28 eV (33%) in rev-vdW-DF2, 0.48 eV (56%) in RPBE. Of 5 differences over 0.3 eV between those cases, r²SCAN+rVV10 had the right sign in 3, and was off by 0.45 eV (55%) on average. One reference was measured in supercritical CO₂, and one is our slope through two measured rates. No barrier of a metal precursor, or on a nitride, was checked. As a rough test of energies, one molecule's ligand exchanges in r²SCAN+rVV10 released this share of a whole cycle's measured heat, which includes the film's condensation: 72% for Al₂O₃. These checks, and any counts of repeated searches, are from calculations in our DFT code, another code. On our DFT code's structures for 81 cases, VASP's barriers and energies differed from that code's by a mean 0.016 eV in r²SCAN+rVV10 (1.4% of their mean size), by 0.009 eV or less in HSE06-D3(BJ) and RPBE (under 1%), and by 0.031 eV in rev-vdW-DF2 (3%). In the 38 quickest of 64 cases that were repeated whole, r²SCAN+rVV10's values differed by a median 0.013 eV (1%). But three of those searches ended with another path or site, and had values up to fourfold, or 1.5 eV, apart. RPBE has no dispersion term, so can put a state that dispersion binds, as it does a large adsorbed molecule, far too high. The methods' agreement is therefore also counted without it. A value “on a cluster” is a hybrid's on the slab, corrected to the named method on a cluster that is cut from it, and so isn't independent of that hybrid's."], "members": [{"member": "H", "r²SCAN+rVV10": 0.7, "HSE06-D3(BJ)": 0.76, "rev-vdW-DF2": 0.73, "RPBE": 1.84, "ωB97M-V on a cluster": 0.86}, {"member": "NsBu₂", "note": "Its own record lists a doubt.", "r²SCAN+rVV10": -0.53, "HSE06-D3(BJ)": -0.55, "rev-vdW-DF2": -0.54, "RPBE": 0.64, "ωB97M-V on a cluster": -0.55}], "agreement": {"margin": 0.03, "all methods but RPBE and ωB97M-V on a cluster": {"on_each_member's_sign": {"agree": 2, "disagree": 0}, "on_each_pair's_order": {"agree": 1, "disagree": 0}}, "all methods": {"on_each_member's_sign": {"agree": 1, "disagree": 1}, "on_each_pair's_order": {"agree": 1, "disagree": 0}}, "HSE06-D3(BJ) against r²SCAN+rVV10": {"on_each_member's_sign": {"agree": 2, "disagree": 0}, "on_each_pair's_order": {"agree": 1, "disagree": 0}, "mean_difference": 0.02, "mean_absolute_difference_as_percent_of_the_mean_size": 6.5, "mean_absolute_difference_in_changes_between_members_as_percent_of_their_mean_size": 6.5}, "rev-vdW-DF2 against r²SCAN+rVV10": {"on_each_member's_sign": {"agree": 2, "disagree": 0}, "on_each_pair's_order": {"agree": 1, "disagree": 0}, "mean_difference": 0.01, "mean_absolute_difference_as_percent_of_the_mean_size": 3.3, "mean_absolute_difference_in_changes_between_members_as_percent_of_their_mean_size": 3.3}, "RPBE against r²SCAN+rVV10": {"on_each_member's_sign": {"agree": 1, "disagree": 1}, "on_each_pair's_order": {"agree": 1, "disagree": 0}, "mean_difference": 1.16, "mean_absolute_difference_as_percent_of_the_mean_size": 187.8, "mean_absolute_difference_in_changes_between_members_as_percent_of_their_mean_size": 2.4}, "ωB97M-V on a cluster against r²SCAN+rVV10": {"on_each_member's_sign": {"agree": 2, "disagree": 0}, "on_each_pair's_order": {"agree": 1, "disagree": 0}, "mean_difference": 0.07, "mean_absolute_difference_as_percent_of_the_mean_size": 14.6, "mean_absolute_difference_in_changes_between_members_as_percent_of_their_mean_size": 14.6}}}, {"quantity": "the adsorption energy, in eV", "methods_and_checks": ["Plane-wave PAW DFT on slabs in VASP 6.6.1, with no zero-point terms. A learned potential proposed the structures, r²SCAN+rVV10 converged them, and any other method is a single point on those. This sort of step missed our check against measurements. Against 4 measured apparent activation energies, of silanes with silica's OH and of water with Al–CH₃, with zero-point terms added, r²SCAN+rVV10 was off by 0.27 eV on average (31% of their mean size), and too low in 2. On the same structures the error was 0.26 eV (30%) in HSE06-D3(BJ), 0.28 eV (33%) in rev-vdW-DF2, 0.48 eV (56%) in RPBE. Of 5 differences over 0.3 eV between those cases, r²SCAN+rVV10 had the right sign in 3, and was off by 0.45 eV (55%) on average. One reference was measured in supercritical CO₂, and one is our slope through two measured rates. No barrier of a metal precursor, or on a nitride, was checked. As a rough test of energies, one molecule's ligand exchanges in r²SCAN+rVV10 released this share of a whole cycle's measured heat, which includes the film's condensation: 72% for Al₂O₃. These checks, and any counts of repeated searches, are from calculations in our DFT code, another code. On our DFT code's structures for 81 cases, VASP's barriers and energies differed from that code's by a mean 0.016 eV in r²SCAN+rVV10 (1.4% of their mean size), by 0.009 eV or less in HSE06-D3(BJ) and RPBE (under 1%), and by 0.031 eV in rev-vdW-DF2 (3%). In the 38 quickest of 64 cases that were repeated whole, r²SCAN+rVV10's values differed by a median 0.013 eV (1%). But three of those searches ended with another path or site, and had values up to fourfold, or 1.5 eV, apart. RPBE has no dispersion term, so can put a state that dispersion binds, as it does a large adsorbed molecule, far too high. The methods' agreement is therefore also counted without it. A value “on a cluster” is a hybrid's on the slab, corrected to the named method on a cluster that is cut from it, and so isn't independent of that hybrid's."], "members": [{"member": "H", "r²SCAN+rVV10": -0.88, "HSE06-D3(BJ)": -0.91, "rev-vdW-DF2": -0.83, "RPBE": 0.23, "ωB97M-V on a cluster": -0.9}, {"member": "NsBu₂", "note": "Its own record lists a doubt.", "r²SCAN+rVV10": -0.87, "HSE06-D3(BJ)": -0.9, "rev-vdW-DF2": -0.83, "RPBE": 0.23, "ωB97M-V on a cluster": -0.88}], "agreement": {"margin": 0.03, "all methods but RPBE and ωB97M-V on a cluster": {"on_each_member's_sign": {"agree": 2, "disagree": 0}, "on_each_pair's_order": {"agree": 0, "disagree": 0, "too_close_to_tell": 1}}, "all methods": {"on_each_member's_sign": {"agree": 0, "disagree": 2}, "on_each_pair's_order": {"agree": 0, "disagree": 0, "too_close_to_tell": 1}}, "HSE06-D3(BJ) against r²SCAN+rVV10": {"on_each_member's_sign": {"agree": 2, "disagree": 0}, "on_each_pair's_order": {"agree": 0, "disagree": 0, "too_close_to_tell": 1}, "mean_difference": -0.03, "mean_absolute_difference_as_percent_of_the_mean_size": 3.4, "mean_absolute_difference_in_changes_between_members_as_percent_of_their_mean_size": null}, "rev-vdW-DF2 against r²SCAN+rVV10": {"on_each_member's_sign": {"agree": 2, "disagree": 0}, "on_each_pair's_order": {"agree": 0, "disagree": 0, "too_close_to_tell": 1}, "mean_difference": 0.045, "mean_absolute_difference_as_percent_of_the_mean_size": 5.1, "mean_absolute_difference_in_changes_between_members_as_percent_of_their_mean_size": null}, "RPBE against r²SCAN+rVV10": {"on_each_member's_sign": {"agree": 0, "disagree": 2}, "on_each_pair's_order": {"agree": 0, "disagree": 0, "too_close_to_tell": 1}, "mean_difference": 1.1, "mean_absolute_difference_as_percent_of_the_mean_size": 126.3, "mean_absolute_difference_in_changes_between_members_as_percent_of_their_mean_size": null}, "ωB97M-V on a cluster against r²SCAN+rVV10": {"on_each_member's_sign": {"agree": 2, "disagree": 0}, "on_each_pair's_order": {"agree": 0, "disagree": 0, "too_close_to_tell": 1}, "mean_difference": -0.015, "mean_absolute_difference_as_percent_of_the_mean_size": 1.7, "mean_absolute_difference_in_changes_between_members_as_percent_of_their_mean_size": null}}}, {"quantity": "the reaction energy, in eV", "methods_and_checks": ["Plane-wave PAW DFT on slabs in VASP 6.6.1, with no zero-point terms. A learned potential proposed the structures, r²SCAN+rVV10 converged them, and any other method is a single point on those. This sort of step missed our check against measurements. Against 4 measured apparent activation energies, of silanes with silica's OH and of water with Al–CH₃, with zero-point terms added, r²SCAN+rVV10 was off by 0.27 eV on average (31% of their mean size), and too low in 2. On the same structures the error was 0.26 eV (30%) in HSE06-D3(BJ), 0.28 eV (33%) in rev-vdW-DF2, 0.48 eV (56%) in RPBE. Of 5 differences over 0.3 eV between those cases, r²SCAN+rVV10 had the right sign in 3, and was off by 0.45 eV (55%) on average. One reference was measured in supercritical CO₂, and one is our slope through two measured rates. No barrier of a metal precursor, or on a nitride, was checked. As a rough test of energies, one molecule's ligand exchanges in r²SCAN+rVV10 released this share of a whole cycle's measured heat, which includes the film's condensation: 72% for Al₂O₃. These checks, and any counts of repeated searches, are from calculations in our DFT code, another code. On our DFT code's structures for 81 cases, VASP's barriers and energies differed from that code's by a mean 0.016 eV in r²SCAN+rVV10 (1.4% of their mean size), by 0.009 eV or less in HSE06-D3(BJ) and RPBE (under 1%), and by 0.031 eV in rev-vdW-DF2 (3%). In the 38 quickest of 64 cases that were repeated whole, r²SCAN+rVV10's values differed by a median 0.013 eV (1%). But three of those searches ended with another path or site, and had values up to fourfold, or 1.5 eV, apart. RPBE has no dispersion term, so can put a state that dispersion binds, as it does a large adsorbed molecule, far too high. The methods' agreement is therefore also counted without it. A value “on a cluster” is a hybrid's on the slab, corrected to the named method on a cluster that is cut from it, and so isn't independent of that hybrid's."], "members": [{"member": "H", "r²SCAN+rVV10": -1.64, "HSE06-D3(BJ)": -1.64, "rev-vdW-DF2": -1.56, "RPBE": -0.72}, {"member": "NsBu₂", "note": "Its own record lists a doubt.", "r²SCAN+rVV10": -0.75, "HSE06-D3(BJ)": -0.78, "rev-vdW-DF2": -0.69, "RPBE": -0.77}], "agreement": {"margin": 0.03, "all methods but RPBE": {"on_each_member's_sign": {"agree": 2, "disagree": 0}, "on_each_pair's_order": {"agree": 1, "disagree": 0}}, "all methods": {"on_each_member's_sign": {"agree": 2, "disagree": 0}, "on_each_pair's_order": {"agree": 0, "disagree": 1}}, "HSE06-D3(BJ) against r²SCAN+rVV10": {"on_each_member's_sign": {"agree": 2, "disagree": 0}, "on_each_pair's_order": {"agree": 1, "disagree": 0}, "mean_difference": -0.015, "mean_absolute_difference_as_percent_of_the_mean_size": 1.3, "mean_absolute_difference_in_changes_between_members_as_percent_of_their_mean_size": 3.4}, "rev-vdW-DF2 against r²SCAN+rVV10": {"on_each_member's_sign": {"agree": 2, "disagree": 0}, "on_each_pair's_order": {"agree": 1, "disagree": 0}, "mean_difference": 0.07, "mean_absolute_difference_as_percent_of_the_mean_size": 5.9, "mean_absolute_difference_in_changes_between_members_as_percent_of_their_mean_size": 2.2}, "RPBE against r²SCAN+rVV10": {"on_each_member's_sign": {"agree": 2, "disagree": 0}, "on_each_pair's_order": {"agree": 0, "disagree": 1}, "mean_difference": 0.45, "mean_absolute_difference_as_percent_of_the_mean_size": 39.3, "mean_absolute_difference_in_changes_between_members_as_percent_of_their_mean_size": 105.6}}}]}